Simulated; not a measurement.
{"formula": "Rb2LaBiTe4", "space_group": "P2/m", "property": "Bader charges", "method": {"name": "r²SCAN+rVV10, with Bader's analysis of the density", "program": "our DFT code", "known_error": "In our tests on over 100 crystals, our DFT code's and VASP's mean charges of an element differed by 0.01 e in the median, and by about 0.3 e at most, in perchlorates, where our DFT code's match a calculation with all the electrons."}, "notes": ["Sites are numbered by element in the order of the structure's list, and are given only where an element's atoms differ by 0.05 e or more.", "A Bader charge is not an oxidation state: in a salt it's usually smaller, and in an alloy it also counts how the atoms share the space.", "Our own script averages the atoms' charges, and gives any maximum of the density on a bond between two like atoms of a non-metal or metalloid to those atoms.", "The values leave out spin–orbit coupling.", "The remaining notes are on the crystal's structure and ground state.", "Without spin–orbit coupling, the gap in r²SCAN+rVV10 of a compound of Pb, Bi or Po can be far wider than the real one, as it is in PbTe and Bi₂Te₃.", "With spin–orbit coupling a gap in r²SCAN+rVV10 is usually too narrow, so it needn't be nearer the real one than the gap without."], "values": {"mean_charges_e": {"Rb": 0.78, "La": 1.76, "Bi": 0.91, "Te": -1.06}, "charges_of_unlike_sites_e": {"Te1": -1.13, "Te2": -0.98}, "mean_basin_volumes_Å3": {"Rb": 30.2, "La": 23.8, "Bi": 27.2, "Te": 51.0}}, "structure": {"cell": {"a": 8.052, "b": 4.64, "c": 8.858, "beta": 107.61}, "sites": [["Rb", "1a", 0, 0, 0], ["Rb", "1e", 0.5, 0.5, 0], ["La", "1f", 0, 0.5, 0.5], ["Bi", "1g", 0.5, 0, 0.5], ["Te", "2m", 0.242, 0, 0.7092], ["Te", "2n", 0.2703, 0.5, 0.2935]], "relaxed_in": "r²SCAN+rVV10", "starting_structure": "a calculated one from the Alexandria database"}, "ground_state": {"method": "r²SCAN+rVV10", "program": "our DFT code", "energy_above_hull_meV_per_atom": 11, "magnetic_order": "none"}, "run_times": {"this_property": ["Our DFT code, r²SCAN+rVV10 single point with Bader charges (8 atoms, 140 k-points): 44 s on 4 vCPUs (Intel Xeon)."]}}